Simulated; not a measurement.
{"case": "Cu as an interstitial at the interface of SiO₂ on Si(001), abrupt model", "method": "The results below are calculated by density functional theory, and not measured. Each follows the name of its functional. The learned potential PET-MAD relaxed 248 starting structures. From its lowest, the roomiest holes, forms found in other regions and displacements of the best, r²SCAN in our DFT code (PAW, 500 eV, Gaussian smearing of 0.1 eV) relaxed 47 to 0.02 eV/Å on a shifted 3×3 k-mesh, and gave the listed sites' values on 6×6. The slab has a dipole correction. Its two ends are held, at the distance that PET-MAD's relaxation or else the clean cell gave, unless r²SCAN's stress across it was over 0.3 GPa and so reset that. HSE06, also in our DFT code, ran on the whole cell at r²SCAN's structures. Its value is its difference from r²SCAN on 3×3, added to r²SCAN's. Taking that on 2×2 instead moves the energies and shifts that are given by up to 0.08 eV. For the lower density, only each region's lowest site, and any undistorted rival of a distorted one, were relaxed again by r²SCAN in a wider cell, with spin where they had it and values on 3×3. The meshes leave a change of under about 0.03 eV between the densities unresolved. A site has spin only where a moment is given, but HSE06 also allows it on the others that have no wide gap. Nothing has spin–orbit coupling.", "check_against_measurements": "This method failed its check against measurements: at Si/SiO₂, r²SCAN missed six segregation energies from silicon's interior by 0.46 eV (root mean square), binding all five donors and acceptors 0.4 to 0.5 eV too weakly, and HSE06 did no better. Four energies that involve the oxide's interior put the dopant 2.5 to 4.6 eV too high there, and five potential steps missed measured changes in the band offset, mostly at unknown densities of dopant, by 1.06 eV, against 0.64 eV for guessing no change. No measurement tested the offsets themselves, which site is lowest, or any interface but SiO₂ on Si and on SiC.", "numerical_checks": "In 13 cases at insulators, r²SCAN single points in VASP came within 0.06 eV of our DFT code's for one segregation energy each and any shift, and a finer k-mesh moved those by up to 0.03 eV. A longer search found one lower site for that energy, of N by 0.18 eV, and a form of Se in Si that only a dense sheet can take.", "limits": "This is one ordered interface at 0 K, with one dopant atom in each cell. It has no steps, dislocations, vacancies, clusters or second phases, which can dominate a real sample, and nothing tests whether so much of the dopant would dissolve.", "interface": "Calculated figures here are r²SCAN's, unless another method is named. The slab has 29 Å of Si(001), at r²SCAN's lattice constant (a = 5.444 Å), under 15 Å of SiO₂. The oxide is one small network of SiO₄ tetrahedra, of about 2.2 g/cm³ on average, which stands in for the glass but repeats with the cell. The middle of its widest cage is about 2.9 Å from the nearest atom. No bond dangles, and hydrogen closes both outer faces. The cell has four Si atoms that bond both to O and to the semiconductor, with which they are counted. They lie in one plane, and each has two O neighbours. Two O atoms each bridge two of them. It is from 288 networks that were annealed by switching bonds under a model of springs. Of the denser ones with this bonding, the learned potential PET-MAD picked and annealed four of low energy, and r²SCAN's energies chose among those. A real interface has many local structures, and this is only one. It was relaxed in r²SCAN with its top free, and its outer atoms at both ends are held from then on. Two dozen coolings of 3 ps with PET-MAD, which began at 700 to 1900 K, reached no lower structure (by more than 0.015 eV, once r²SCAN had relaxed the nearest).", "definitions": "The segregation energy is that of the cell with Cu on the lowest site found at the interface, less that with it on the lowest found in one side's interior, both as an interstitial. It is negative where the dopant prefers the interface, which reaches from about 3.9 Å under the boundary to 4.3 Å over it. The boundary is the height at which Si, below, meets SiO₂. The energies in sites count from that lowest site at the interface. Every cell is neutral and has one dopant, so in an interior too the dopants form a sheet. Its carriers can pass to the other side, 1 to 2 nm away, so that reference isn't a bulk crystal's at a set Fermi level. The shift, or potential step, is the rise that the dopant gives to the bands of SiO₂ against those of Si, from the electrostatic potential at each side's deep atoms. Cu was also tried in place of O or Si, with DFT only where the potential put that near the lowest. Sites that replace different atoms are compared at the chemical potentials that the crystals Si and SiO₂ set, which is the oxygen-poor limit, with silica or germania in the quartz form.", "warnings": ["Some of these results are doubtful; see the notes after them."], "dopant_density_in_1e14_per_cm2": 1.69, "segregation_energy_eV": {"from the interior of Si": {"r2SCAN": 0.1, "HSE06": 0.13}, "from the interior of SiO₂": {"r2SCAN": null, "HSE06": null}}, "potential_step_eV": {"r2SCAN": -0.34, "HSE06": -0.37}, "lowest_site_at_the_interface": {"relaxed_in": "r2SCAN", "place": "the interface", "sort": "as an interstitial", "height_over_the_boundary_A": -3.4, "neighbours": "8 Si at 2.34 to 2.77 Å"}, "partition_energy_eV": {"inside SiO₂ less inside Si": {"r2SCAN": null, "HSE06": null}}, "at_a_lower_density_in_r2SCAN": {"dopant_density_in_1e14_per_cm2": 0.84, "segregation_energy_eV": {"from the interior of Si": 0.09, "from the interior of SiO₂": null}, "potential_step_eV": -0.21, "neighbours_at_the_interface": "8 Si at 2.34 to 2.79 Å"}, "sites": [{"relaxed_in": "r2SCAN", "place": "the interior of Si", "sort": "as an interstitial", "height_over_the_boundary_A": -14.1, "neighbours": "10 Si at 2.41 to 2.76 Å", "counts_as_the_interface": false, "energy_eV": {"r2SCAN": -0.1, "HSE06": -0.13}}, {"relaxed_in": "r2SCAN", "place": "the interior of Si", "sort": "as an interstitial", "height_over_the_boundary_A": -12.7, "neighbours": "10 Si at 2.41 to 2.76 Å", "counts_as_the_interface": false, "energy_eV": {"r2SCAN": -0.1}}, {"relaxed_in": "r2SCAN", "place": "the interface", "sort": "as an interstitial", "height_over_the_boundary_A": -3.4, "neighbours": "8 Si at 2.34 to 2.77 Å", "counts_as_the_interface": true, "energy_eV": {"r2SCAN": 0.0, "HSE06": 0.0}, "potential_step_eV": {"r2SCAN": -0.34, "HSE06": -0.37}}, {"relaxed_in": "r2SCAN", "place": "the interface", "sort": "as an interstitial", "height_over_the_boundary_A": -3.3, "neighbours": "7 Si at 2.36 to 2.67 Å", "counts_as_the_interface": true, "energy_eV": {"r2SCAN": 0.01, "HSE06": 0.01}, "potential_step_eV": {"r2SCAN": -0.3, "HSE06": -0.33}}, {"relaxed_in": "r2SCAN", "place": "the interface", "sort": "as an interstitial", "height_over_the_boundary_A": -2.1, "neighbours": "6 Si at 2.33 to 2.57 Å", "counts_as_the_interface": true, "energy_eV": {"r2SCAN": 0.03}, "potential_step_eV": {"r2SCAN": -0.17}}, {"relaxed_in": "r2SCAN", "place": "the interface", "sort": "as an interstitial", "height_over_the_boundary_A": -2.0, "neighbours": "6 Si at 2.33 to 2.62 Å", "counts_as_the_interface": true, "energy_eV": {"r2SCAN": 0.05}, "potential_step_eV": {"r2SCAN": -0.15}}, {"relaxed_in": "r2SCAN", "place": "the interior of SiO₂", "sort": "in place of O", "height_over_the_boundary_A": 7.1, "neighbours": "1 O at 2.08 Å and 2 Si at 2.21 to 2.24 Å", "replaces_atom": 144, "moved_off_that_site_A": 1.1, "largest_move_of_another_atom_A": 0.6, "moment_muB": {"r2SCAN": 1.0}, "counts_as_the_interface": false, "energy_eV": {"r2SCAN": 1.21}, "raises_the_upper_ends_levels_against_the_lowers_by_eV": {"r2SCAN": -0.43}}, {"relaxed_in": "r2SCAN", "place": "the interior of SiO₂", "sort": "in place of O", "height_over_the_boundary_A": 7.4, "neighbours": "1 O at 2.23 Å and 2 Si at 2.23 to 2.26 Å", "replaces_atom": 151, "moved_off_that_site_A": 1.0, "moment_muB": {"r2SCAN": 1.0}, "counts_as_the_interface": false, "energy_eV": {"r2SCAN": 1.26}, "raises_the_upper_ends_levels_against_the_lowers_by_eV": {"r2SCAN": 0.2}}, {"relaxed_in": "r2SCAN", "place": "the interior of SiO₂", "sort": "as an interstitial", "height_over_the_boundary_A": 10.0, "neighbours": "1 O at 2.30 Å", "moment_muB": {"r2SCAN": 1.0}, "counts_as_the_interface": false, "energy_eV": {"r2SCAN": 1.87}, "raises_the_upper_ends_levels_against_the_lowers_by_eV": {"r2SCAN": -0.69}}, {"relaxed_in": "r2SCAN", "place": "the interior of SiO₂", "sort": "as an interstitial", "height_over_the_boundary_A": 10.8, "neighbours": "1 O at 2.13 Å", "moment_muB": {"r2SCAN": 0.9}, "counts_as_the_interface": false, "energy_eV": {"r2SCAN": 1.79, "HSE06": 1.37}, "raises_the_upper_ends_levels_against_the_lowers_by_eV": {"r2SCAN": -0.26}}], "change_in_an_electrons_potential_energy": {"about": "In r²SCAN, with the dopant on that lowest site: the median over the other atoms in slices of 4 Å, against the deep atoms of Si.", "height_over_the_boundary_A": [-29, -26, -22, -18, -14, -10, -6, -2, 3, 7, 10, 14], "eV": [0.01, 0.01, 0.0, -0.01, -0.04, -0.11, -0.25, -0.37, -0.34, -0.34, -0.34, -0.34]}, "why_null": ["For r²SCAN's segregation energy from SiO₂, HSE06's segregation energy from SiO₂, r²SCAN's partition energy, HSE06's partition energy and the lower density's energy from SiO₂: such values for the interior of SiO₂ missed measurements by 2.5 eV or more, so the calculated energies in the oxide are given only in sites."], "structures": {"about": "Cartesian positions in Å, both relaxed in r²SCAN. The doped one has the lowest site at the interface, and began from PET-MAD's relaxed structure. Atoms count from 1.", "cell": [[7.6995, 0.0, 0.0], [0.0, 7.6995, 0.0], [0.0, 0.0, 59.0747]], "boundary_z": 36.48, "held_atoms": [81, 82, 83, 84, 85, 86, 87, 88, 89, 90, 91, 92, 93, 94, 95, 96, 103, 106, 109, 113, 117, 118, 119, 120, 122, 126, 132, 148, 150, 155], "clean": ["Si 3.843 2.349 35.931", "Si 3.910 5.507 36.017", "Si 7.666 1.525 35.892", "Si 0.000 6.081 36.007", "Si 5.747 1.912 34.605", "Si 5.798 5.778 34.652", "Si 1.916 1.953 34.639", "Si 1.952 5.795 34.719", "Si 5.817 3.858 33.279", "Si 5.726 7.686 33.264", "Si 1.970 0.003 33.310", "Si 1.887 3.890 33.304", "Si 3.845 3.860 31.965", "Si 3.836 7.684 31.887", "Si 0.009 0.011 31.967", "Si 0.009 3.881 31.897", "Si 3.846 1.942 30.580", "Si 3.842 5.756 30.556", "Si 0.011 1.927 30.582", "Si 0.001 5.809 30.562", "Si 5.778 1.935 29.223", "Si 5.774 5.785 29.205", "Si 1.927 1.933 29.210", "Si 1.921 5.780 29.196", "Si 5.781 3.855 27.851", "Si 5.770 0.014 27.851", "Si 1.930 0.010 27.845", "Si 1.918 3.853 27.842", "Si 3.852 3.856 26.491", "Si 3.852 0.011 26.482", "Si 7.698 0.009 26.491", "Si 7.697 3.853 26.480", "Si 3.851 1.935 25.123", "Si 3.852 5.781 25.127", "Si 7.698 1.928 25.121", "Si 7.698 5.783 25.127", "Si 5.774 1.931 23.760", "Si 5.775 5.781 23.764", "Si 1.925 1.932 23.763", "Si 1.925 5.781 23.766", "Si 5.775 3.856 22.401", "Si 5.774 0.005 22.401", "Si 1.926 0.005 22.403", "Si 1.924 3.857 22.403", "Si 3.849 3.856 21.041", "Si 3.849 0.005 21.039", "Si 0.000 0.005 21.041", "Si 0.000 3.856 21.040", "Si 3.850 1.930 19.680", "Si 3.849 5.779 19.678", "Si 0.000 1.930 19.680", "Si 0.000 5.780 19.679", "Si 5.775 1.929 18.319", "Si 5.775 5.779 18.318", "Si 1.925 1.929 18.318", "Si 1.925 5.779 18.317", "Si 5.775 3.854 16.957", "Si 5.775 0.004 16.957", "Si 1.925 0.004 16.957", "Si 1.925 3.854 16.956", "Si 3.850 3.853 15.596", "Si 3.850 0.003 15.595", "Si 0.000 0.003 15.596", "Si 0.000 3.853 15.595", "Si 3.850 1.928 14.234", "Si 3.850 5.777 14.235", "Si 0.000 1.928 14.234", "Si 0.000 5.778 14.234", "Si 5.775 1.927 12.873", "Si 5.775 5.777 12.874", "Si 1.925 1.927 12.873", "Si 1.925 5.777 12.874", "Si 5.775 3.852 11.513", "Si 5.775 0.002 11.513", "Si 1.925 0.002 11.513", "Si 1.925 3.852 11.513", "Si 3.850 3.850 10.153", "Si 3.850 0.000 10.153", "Si 7.700 0.000 10.153", "Si 7.700 3.850 10.153", "Si 3.850 1.925 8.796", "Si 3.850 5.775 8.796", "Si 0.000 1.925 8.796", "Si 0.000 5.775 8.796", "Si 5.775 1.925 7.435", "Si 5.775 5.775 7.435", "Si 1.925 1.925 7.435", "Si 1.925 5.775 7.435", "H 5.775 0.771 6.500", "H 5.775 3.079 6.500", "H 5.775 6.929 6.500", "H 5.775 4.621 6.500", "H 1.925 3.079 6.500", "H 1.925 0.771 6.500", "H 1.925 4.621 6.500", "H 1.925 6.929 6.500", "Si 2.503 0.457 43.244", "Si 2.191 3.413 42.902", "Si 4.037 0.150 38.207", "Si 5.508 4.362 40.157", "Si 4.369 4.125 49.252", "Si 5.080 4.545 43.106", "Si 2.013 3.015 51.055", "Si 2.470 4.147 39.978", "Si 6.377 7.444 40.085", "Si 1.561 7.623 50.669", "Si 7.018 1.248 45.543", "Si 1.193 6.640 45.684", "Si 6.255 0.644 50.595", "Si 7.571 4.039 44.654", "Si 5.582 0.017 43.004", "Si 5.006 1.425 47.889", "Si 6.701 3.592 51.201", "Si 0.070 3.739 38.158", "Si 3.050 6.673 48.126", "Si 1.749 7.223 40.291", "H 6.533 4.315 52.465", "H 2.274 3.100 52.499", "H 2.160 6.969 51.837", "H 5.153 7.504 51.079", "O 2.300 6.230 46.774", "O 3.147 3.852 50.273", "O 1.985 6.841 49.324", "O 1.953 0.068 41.785", "O 5.694 1.403 46.439", "O 6.261 2.039 51.434", "O 0.322 0.186 46.231", "O 2.261 3.235 41.296", "O 6.003 3.924 44.262", "O 5.458 6.111 43.092", "O 6.636 3.599 39.301", "O 7.649 7.562 50.820", "O 7.560 2.498 37.176", "O 2.856 0.152 39.306", "O 0.103 2.668 45.480", "O 6.081 0.992 49.020", "O 3.902 3.915 36.449", "O 7.693 7.671 36.447", "O 3.782 0.385 47.885", "O 0.258 7.572 39.765", "O 0.201 5.372 45.500", "O 6.602 0.662 44.080", "O 5.896 5.915 40.153", "O 3.508 4.247 43.390", "O 1.961 5.629 40.343", "O 6.090 0.429 41.524", "O 5.486 3.861 41.692", "O 0.554 3.650 50.724", "O 3.995 6.453 37.362", "O 2.066 1.465 50.578", "O 1.931 7.089 44.309", "O 3.784 1.404 37.243", "O 7.637 5.158 37.368", "O 4.124 5.525 48.493", "O 5.765 4.254 50.058", "O 0.829 4.162 43.343", "O 5.475 0.402 38.914", "O 4.458 2.914 48.187", "O 4.105 0.566 43.270", "O 1.557 3.595 38.774", "O 2.056 1.963 43.591", "O 4.027 4.136 39.540"], "doped": ["Si 3.826 2.373 35.935", "Si 3.918 5.527 35.989", "Si 7.624 1.504 35.865", "Si -0.001 6.071 35.981", "Si 5.710 1.930 34.562", "Si 5.805 5.785 34.620", "Si 1.888 1.987 34.641", "Si 1.958 5.810 34.698", "Si 5.833 3.888 33.229", "Si 5.726 7.665 33.205", "Si 1.966 -0.013 33.263", "Si 1.896 3.924 33.263", "Si 3.865 3.911 31.885", "Si 3.845 7.597 31.775", "Si 0.013 0.014 31.915", "Si 0.024 3.905 31.849", "Si 3.858 1.934 30.501", "Si 3.839 5.732 30.385", "Si 0.023 1.941 30.535", "Si 0.006 5.819 30.498", "Si 5.802 1.938 29.158", "Si 5.806 5.787 29.100", "Si 1.927 1.935 29.144", "Si 1.891 5.781 29.085", "Si 5.792 3.847 27.768", "Si 5.784 0.025 27.770", "Si 1.930 0.022 27.761", "Si 1.918 3.843 27.757", "Si 3.858 3.855 26.413", "Si 3.859 0.019 26.406", "Si 7.704 0.018 26.401", "Si 7.702 3.846 26.390", "Si 3.856 1.937 25.038", "Si 3.858 5.784 25.051", "Si 7.703 1.930 25.024", "Si 7.704 5.784 25.044", "Si 5.776 1.933 23.670", "Si 5.779 5.783 23.682", "Si 1.933 1.933 23.673", "Si 1.933 5.783 23.685", "Si 5.778 3.860 22.314", "Si 5.777 0.005 22.314", "Si 1.932 0.006 22.316", "Si 1.931 3.861 22.316", "Si 3.854 3.859 20.951", "Si 3.854 0.005 20.950", "Si 0.005 0.006 20.954", "Si 0.005 3.859 20.954", "Si 3.853 1.932 19.591", "Si 3.853 5.781 19.587", "Si 0.004 1.932 19.593", "Si 0.004 5.782 19.590", "Si 5.779 1.931 18.229", "Si 5.779 5.780 18.227", "Si 1.928 1.931 18.229", "Si 1.928 5.780 18.226", "Si 5.778 3.854 16.866", "Si 5.778 0.006 16.866", "Si 1.928 0.006 16.865", "Si 1.927 3.854 16.865", "Si 3.853 3.853 15.503", "Si 3.853 0.004 15.503", "Si 0.003 0.005 15.503", "Si 0.003 3.853 15.502", "Si 3.852 1.929 14.141", "Si 3.852 5.778 14.141", "Si 0.002 1.929 14.140", "Si 0.002 5.778 14.141", "Si 5.776 1.927 12.778", "Si 5.777 5.777 12.779", "Si 1.927 1.928 12.778", "Si 1.927 5.777 12.779", "Si 5.776 3.852 11.417", "Si 5.776 0.002 11.417", "Si 1.926 0.002 11.417", "Si 1.926 3.852 11.417", "Si 3.851 3.850 10.056", "Si 3.851 0.001 10.056", "Si 7.701 0.001 10.056", "Si 7.701 3.850 10.056", "Si 3.850 1.925 8.697", "Si 3.850 5.775 8.697", "Si 0.000 1.925 8.697", "Si 0.000 5.775 8.697", "Si 5.775 1.925 7.336", "Si 5.775 5.775 7.336", "Si 1.925 1.925 7.336", "Si 1.925 5.775 7.336", "H 5.775 0.771 6.401", "H 5.775 3.079 6.401", "H 5.775 6.929 6.401", "H 5.775 4.621 6.401", "H 1.925 3.079 6.401", "H 1.925 0.771 6.401", "H 1.925 4.621 6.401", "H 1.925 6.929 6.401", "Si 2.496 0.436 43.228", "Si 2.177 3.392 42.873", "Si 4.035 0.160 38.194", "Si 5.498 4.356 40.131", "Si 4.369 4.123 49.251", "Si 5.067 4.528 43.084", "Si 2.013 3.015 51.055", "Si 2.456 4.126 39.940", "Si 6.367 7.440 40.076", "Si 1.561 7.623 50.669", "Si 7.013 1.235 45.533", "Si 1.189 6.627 45.677", "Si 6.255 0.644 50.595", "Si 7.566 4.028 44.634", "Si 5.567 0.004 42.997", "Si 5.005 1.420 47.887", "Si 6.701 3.592 51.201", "Si 0.060 3.724 38.128", "Si 3.047 6.668 48.122", "Si 1.742 7.203 40.267", "H 6.533 4.315 52.465", "H 2.274 3.100 52.499", "H 2.160 6.969 51.837", "H 5.153 7.504 51.079", "O 2.292 6.221 46.773", "O 3.147 3.852 50.273", "O 1.986 6.841 49.323", "O 1.967 0.017 41.770", "O 5.695 1.401 46.437", "O 6.261 2.039 51.434", "O 0.318 0.173 46.220", "O 2.246 3.224 41.266", "O 5.999 3.915 44.239", "O 5.423 6.099 43.077", "O 6.628 3.595 39.276", "O 7.649 7.562 50.820", "O 7.526 2.488 37.140", "O 2.848 0.143 39.287", "O 0.098 2.656 45.457", "O 6.079 0.987 49.019", "O 3.903 3.939 36.440", "O 7.673 7.660 36.433", "O 3.782 0.379 47.877", "O 0.249 7.572 39.760", "O 0.199 5.357 45.485", "O 6.592 0.638 44.076", "O 5.883 5.910 40.127", "O 3.500 4.212 43.369", "O 1.932 5.607 40.283", "O 6.081 0.414 41.519", "O 5.479 3.855 41.667", "O 0.554 3.650 50.724", "O 4.007 6.476 37.332", "O 2.066 1.465 50.578", "O 1.932 7.074 44.303", "O 3.783 1.429 37.248", "O 7.641 5.145 37.342", "O 4.122 5.521 48.490", "O 5.765 4.254 50.058", "O 0.823 4.153 43.322", "O 5.469 0.411 38.911", "O 4.457 2.909 48.188", "O 4.097 0.572 43.268", "O 1.548 3.556 38.738", "O 2.023 1.939 43.551", "O 4.016 4.125 39.515", "Cu 3.704 1.847 33.056"]}, "notes_on_the_results": {"warnings": ["In r²SCAN a site at the interface is only 0.03 eV over the interface's lowest and gives a shift of −0.17 eV, so the shift hangs on which is taken.", "In r²SCAN a site at the interface is only 0.05 eV over the interface's lowest and gives a shift of −0.15 eV, so the shift hangs on which is taken.", "The doped cell has a partly filled band. So its step includes the band bending in Si by any carriers that balance the dopant's charge, and isn't a change in the band offset."]}, "run_times": ["r²SCAN relaxation in our DFT code, 57 runs (162 to 325 atoms): 82 to 1,627 s each on 16 vCPUs (AMD EPYC).", "search of the dopant's sites with the learned potential PET-MAD (162 atoms): 505 s on 16 vCPUs (Intel Xeon).", "r²SCAN single point in our DFT code, 25 runs (2 to 325 atoms): 4 to 399 s each on 16 vCPUs (AMD EPYC).", "r²SCAN single point in our DFT code, 5 runs (162 to 325 atoms): 420 to 563 s each on 32 vCPUs (AMD EPYC).", "HSE06 single point in our DFT code, 7 runs (162 to 163 atoms): 182 to 617 s each on 32 vCPUs (AMD EPYC).", "HSE06 single point in our DFT code, 3 runs (162 to 163 atoms): 93 to 325 s each on 16 vCPUs (AMD EPYC).", "run in our DFT code that needed a larger machine, 2 runs (163 atoms): 434 to 907 s each on 16 vCPUs (AMD EPYC).", "r²SCAN relaxation in our DFT code (325 atoms): 641 s on 32 vCPUs (AMD EPYC).", "r²SCAN band edges of a bulk crystal in our DFT code, 2 runs (2 atoms): 4 to 5 s each on 16 vCPUs (AMD EPYC).", "HSE06 band edges of a bulk crystal in our DFT code (2 atoms): 6 s on 16 vCPUs (AMD EPYC)."]}